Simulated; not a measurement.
{"step": "SiH3CH3* → SiH2CH3* + H*", "covered_by": "CH2CHCH2*, 6 in the cell, or 3.8 a nm²", "face": "PtSi(011)", "about": "Part of a network of reactions for the thermal atomic layer deposition of PtSi on itself. The slab was cut from the crystal at rev-vdW-DF2's lattice (a = 5.657, b = 3.626, c = 5.967 Å), and is 8.2 Å thick, with its lowest 50% of atoms held and Si outermost. In rev-vdW-DF2 it had the lowest surface energy of 37 endings of 9 low-index faces that aren't polar, each in its smallest cell, at chemical potentials midway between those of the film's equilibria with its two neighbouring solids. In rev-vdW-DF2's tests of this slab with Cl, CO and an adatom, a finer k-mesh than the energies' moved an energy of adsorption by up to 0.02 eV (1.4%), and more held layers by 0.11 eV (9.7%), where the percentages are of those energies' mean size.", "method": "Plane-wave PAW DFT in our DFT code. rev-vdW-DF2 made the structures and vibrations, from starts that learned potentials proposed, and r²SCAN+rVV10, optB88-vdW and RPBE are single points on those structures. optB88-vdW is close kin to rev-vdW-DF2, so their agreement shows little. RPBE has no dispersion, so it binds large fragments too weakly, to the slab and to each other. A star marks what is adsorbed. Energies are electronic, with no zero-point energy unless they say so. PET-MAD ran with D3 dispersion. The slab is Pt48Si48, with its lowest 48 atoms held, in a cell of 1.58 nm² by 27.5 Å, with a dipole correction. Its k-mesh is 2×2 shifted for structures and 2×2 shifted for energies, which are extrapolated from a Gaussian smearing of 0.2 eV. Each energy had a search for lower electronic states. rev-vdW-DF2's also tested for a magnet, and the other methods have spin only where it found one. In a bond or a structure the slab's atoms are marked (s) and the layer's (l), and z is from the slab's highest atom under the layer alone. Atoms count as bonded within 1.22 times the sum of their covalent radii plus 0.1 Å, and hollows of different stacking aren't told apart. Wavenumbers are with the slab held still, so by the reduced mass the stretch of a bond to one of its atoms is too low, by up to about half where that atom is much the lighter. The layer is held still too, so the stretch of a heavy atom's bond to one of its light atoms can be several times too low. The layer's copies are spectators, and whatever the equation names is added to them. Every structure has that same count, which stay whole on the slab but are arranged anew, and its energy is taken against the layer alone, as its own search arranged it, which needn't be the lowest way. What is added can squeeze the spectators into the rest of a small cell, which can cost more than on a wide face at this coverage. Only a metal atom that is added, bare or in a complex, may bond to spectators, and not if one of its ligands is their like. Any other bond to one counts as another species, and so as another step. Whether such a layer would form, or last at a process's temperature, isn't tested here. Each reactant and product is at its lowest found, in a cell of its own with the whole layer. But SiH3CH3* was sought by landing the free molecule, so a lower form may lie behind a barrier. A path may pass through such a form, and the values still count from the given one.", "the_layer_alone_in_rev-vdW-DF2": {"copies_by_their_bonds": {"C to 1 Si": 4, "C to 1 Pt; C to 1 Si (×2)": 2}}, "search": "The learned potential PET-MAD began 18 scans and 40 guesses with the bonds half made, tried tops in 64 further arrangements of the spectators, and refined the lowest. DFT tried 2 of its lowest paths, and a lower one may exist. Moves between sites, of the spectators too, are taken to be faster than the step.", "known_errors": ["Against 15 barriers of small molecules on Ru, Rh, Ir and NiAl, derived from measurements (three are those of functionals that match molecular beams, one of them RPBE), the mean absolute error was 0.41 eV (46% of the mean size) in rev-vdW-DF2, 0.50 (55%) in r²SCAN+rVV10, 0.35 (39%) in optB88-vdW and 0.16 (18%) in RPBE. On average rev-vdW-DF2 put the 7 from the gas 0.56 eV (77%) too low, the 5 splittings on the surface 0.29 eV (31%) too low and the 3 recombinations 0.28 eV (22%) too high. In rev-vdW-DF2, 29 differences between them of over 0.2 eV (0.87 on average) were 58% off, and 86% had the right sign. So rev-vdW-DF2 missed our pass mark (0.2 eV and 25%, with differences under 50% off and 85% right in sign). RPBE met it. Trends between faces are barely tested. No measured case had a halogen, a precursor or a large ligand, or was on Mo or a silicide.", "That check is of clean faces. Among spectators only two values were checked, water's binding among O on Ru and CO's barrier to burning among O on Rh (with 0.44 of a layer, against the measured 0.5), and the mean absolute error was 0.18 eV (20% of the mean size) in rev-vdW-DF2, 0.33 (37%) in r²SCAN+rVV10, 0.18 (21%) in optB88-vdW and 0.27 (30%) in RPBE. These are too few for a pass.", "A lower arrangement may exist. A fragment that is no step's reactant has seldom had such a start.", "Of 161 random states and tops on covered faces, a search twice as long from another seed found one lower by over 0.1 eV for 29 (18%), by 1.12 eV at most, and only a higher one for 25. It found one for 1 of the 2 that had none.", "In 14 random cases with no spin in the narrower cells, VASP's r²SCAN+rVV10 gave the saddles' heights over their two ends within 0.008 eV of this program's on average (1.0% of their mean size), and 0.04 eV at worst."], "outcome": "The top is a saddle that was converged on DFT's forces, with a negative curvature along its mode. DFT relaxations from its two sides gave the structures before and after it. Those could stop at 0.05 eV/Å, so either may be a shelf and no true minimum.", "top_above_the_reactants_eV": {"covered": {"rev-vdW-DF2": 0.9, "r²SCAN+rVV10": 0.91, "optB88-vdW": 0.93, "RPBE": 1.39, "range": "0.49 eV, 47% of their mean size (0.03 eV without RPBE)"}, "clean": {"rev-vdW-DF2": 0.35, "r²SCAN+rVV10": 0.23, "optB88-vdW": 0.45, "RPBE": 0.42}}, "top_above_the_free_molecule_eV": {"covered": {"rev-vdW-DF2": 0.53, "r²SCAN+rVV10": 0.52, "optB88-vdW": 0.44, "RPBE": 1.65, "range": "1.21 eV, 154% of their mean size (0.09 eV without RPBE)", "signs": "agree"}, "clean": {"rev-vdW-DF2": 0.04, "r²SCAN+rVV10": -0.1, "optB88-vdW": 0.06, "RPBE": 0.59}}, "top_above_the_products_eV": {"covered": {"rev-vdW-DF2": 1.3, "r²SCAN+rVV10": 1.36, "optB88-vdW": 1.56, "RPBE": 1.93, "range": "0.63 eV, 41% of their mean size (0.26 eV without RPBE)"}, "clean": {"rev-vdW-DF2": 1.7, "r²SCAN+rVV10": 1.9, "optB88-vdW": 1.74, "RPBE": 1.74}}, "reaction_energy_eV": {"covered": {"rev-vdW-DF2": -0.41, "r²SCAN+rVV10": -0.45, "optB88-vdW": -0.63, "RPBE": -0.54, "range": "0.22 eV, 43% of their mean size (0.22 eV without RPBE)", "signs": "agree"}, "clean": {"rev-vdW-DF2": -1.36, "r²SCAN+rVV10": -1.66, "optB88-vdW": -1.3, "RPBE": -1.32}}, "rise_of_the_top_from_the_clean_face_eV": {"rev-vdW-DF2": 0.48, "r²SCAN+rVV10": 0.62, "optB88-vdW": 0.37, "RPBE": 1.06, "range": "0.69 eV, 109% of their mean size (0.25 eV without RPBE)", "signs": "agree"}, "rates": {"about": "By transition-state theory, at kT/h over the highest in free energy of the top and the two sides, with no tunnelling, diffusion or count of equivalent paths. Where two fragments meet, a constant is per site, and is to be multiplied by both coverages. The adsorbate's atoms vibrate harmonically on a rigid slab, with imaginary modes and those under 50 cm⁻¹ raised to that, which understates the entropy of what is loosely bound. They leave out the layer's own vibrations and the entropy of its arrangements.", "°C": [200, 300, 400], "forward": {"rev-vdW-DF2_zero_point_change_to_the_top_eV": -0.02, "rev-vdW-DF2_prefactor_over_the_top_at_300_°C_per_s": "1.8e+11", "log10_rate_constant_per_s": {"rev-vdW-DF2": [1.9, 3.5, 4.7], "r²SCAN+rVV10": [1.8, 3.4, 4.6], "optB88-vdW": [1.5, 3.2, 4.4], "RPBE": [-3.3, -0.8, 1.0], "range": [5.2, 4.3, 3.7], "range_without_RPBE": [0.4, 0.3, 0.3]}}, "backward": {"rev-vdW-DF2_zero_point_change_to_the_top_eV": -0.02, "rev-vdW-DF2_prefactor_over_the_top_at_300_°C_per_s": "7.3e+12", "log10_rate_constant_per_s": {"rev-vdW-DF2": [-0.8, 1.6, 3.3], "r²SCAN+rVV10": [-1.4, 1.1, 2.8], "optB88-vdW": [-3.6, -0.7, 1.3], "RPBE": [-7.5, -3.9, -1.4], "range": [6.7, 5.5, 4.7], "range_without_RPBE": [2.8, 2.3, 2.0]}}, "from_the_gas": {"about": "Of an ideal gas that is trapped at every collision, and then either leaves or takes this step, on 15 sites a nm². It assumes a free way to where the path begins, which may be a ready hole in the layer, so the real chance may be orders of magnitude lower.", "collisions_per_site_and_s_at_10_Pa": [12000.0, 11000.0, 10000.0], "log10_chance_per_collision_if_the_way_in_is_free": {"rev-vdW-DF2": [-9.9, -8.7, -7.9], "r²SCAN+rVV10": [-9.8, -8.7, -7.9], "optB88-vdW": [-8.9, -8.0, -7.3], "RPBE": [-21.8, -18.6, -16.3], "range": [12.9, 10.6, 9.0], "range_without_RPBE": [1.0, 0.7, 0.6]}}}, "in_rev-vdW-DF2": {"apart": {"SiH3CH3*": "it lies clear of the slab", "SiH2CH3*": "Si to 1 Si", "H*": "H to 1 Si"}, "along_the_path": {"before": {"eV_against_the_top_on_the_structures_mesh": -0.79, "parting_Si5–H8_Å": 1.5, "bonded": "it lies clear of the slab"}, "top": {"eV_against_the_top_on_the_structures_mesh": 0.0, "parting_Si5–H8_Å": 1.66, "bonded": "Si to 1 Pt; H to 1 Pt"}, "after": {"eV_against_the_top_on_the_structures_mesh": -0.24, "parting_Si5–H8_Å": 2.21, "bonded": "Si to 1 Pt; H to 2 Pt"}}, "at_the_top": {"bonds_to_the_slab_Å": {"Si5–Pt(s)": [2.77], "H8–Pt(s)": [1.74]}, "own_bonds_Å": {"C1–H2": 1.1, "C1–H3": 1.1, "C1–H4": 1.1, "C1–Si5": 1.88, "Si5–H6": 1.5, "Si5–H7": 1.48, "Si5–H8": 1.66}, "bader_charge_e": 0.11, "bader_charges_e": {"C1": -0.72, "H2": 0.01, "H3": 0.03, "H4": 0.02, "Si5": 2.48, "H6": -0.66, "H7": -0.64, "H8": -0.41}, "work_function_eV": {"the_layer_alone": 4.15, "with_it": 3.94}, "wavenumbers_cm-1": "150i 51 119 154 158 190 348 518 628 680 688 816 876 946 1017 1236 1394 1404 1492 2129 2254 2935 3005 3047", "to_the_nearest_spectators_Å": ["H2–H(l) 2.02", "H7–H(l) 2.03", "H3–H(l) 2.67"], "structure_Å": "C1 0.00 0.00 2.81; H2 0.69 -0.85 2.73; H3 0.44 0.85 2.26; H4 -0.09 0.28 3.88; Si5 -1.69 -0.42 2.11; H6 -2.16 -1.78 2.53; H7 -2.64 0.57 2.65; H8 -1.15 -0.73 0.57; Pt(s) -2.24 0.01 -0.57; H(l) 2.64 -0.40 2.46; H(l) -3.14 2.51 2.28; H(l) 1.39 3.29 1.78"}}, "notes": ["In RPBE the reactant lies above the free molecule at this structure, so barriers and rates from that state mean little there."], "run_times": ["a search for a fragment's layers with the learned potential PET-MAD (208 atoms): 12,442 s on 16 vCPUs (AMD EPYC).", "anneals by molecular dynamics, and relaxations with a learned potential, and not DFT (144 atoms): 141 s on one shared H100.", "relaxations with a learned potential, and not DFT (144 atoms): 2 s on one shared H100.", "rev-vdW-DF2 relaxation of a slab in our DFT code, 5 runs (144 atoms): 504 to 912 s each on 16 vCPUs (AMD EPYC, Intel Xeon).", "rev-vdW-DF2 single point on a slab in our DFT code, with a search for lower electronic states, 3 runs (144 to 152 atoms): 88 to 558 s each on 16 vCPUs (AMD EPYC, Intel Xeon).", "a search for a fragment's poses with the learned potential PET-MAD (104 atoms): 218 s on 16 vCPUs (AMD EPYC).", "a search for a step's saddles with the learned potential PET-MAD, 2 runs (104 to 152 atoms): 1,824 to 3,324 s each on 16 vCPUs (AMD EPYC, Intel Xeon).", "a search for a fragment's poses among spectators with the learned potential PET-MAD (152 atoms): 1,235 s on 16 vCPUs (AMD EPYC).", "rev-vdW-DF2 search for a saddle and its ends in our DFT code, with the learned potential PET-MAD choosing the steps (152 atoms): 1,781 s on 16 vCPUs (Intel Xeon).", "r²SCAN+rVV10 single point on a slab in our DFT code, with a search for lower electronic states, 2 runs (144 to 152 atoms): 264 to 301 s each on 16 vCPUs (AMD EPYC, Intel Xeon).", "optB88-vdW single point on a slab in our DFT code, with a search for lower electronic states, 2 runs (144 to 152 atoms): 92 to 339 s each on 16 vCPUs (AMD EPYC, Intel Xeon).", "RPBE single point on a slab in our DFT code, with a search for lower electronic states, 2 runs (144 to 152 atoms): 64 to 74 s each on 16 vCPUs (AMD EPYC, Intel Xeon).", "rev-vdW-DF2 force constants of an adsorbate by finite differences in our DFT code, 2 runs (152 atoms): 687 to 2,156 s each on 16 vCPUs (Intel Xeon)."]}